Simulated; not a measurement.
{"material": "P-6m2 NbN(10-10) on P6₃/mmc Ru₂B₃(10-12)", "family": "joints between two conductors", "design": {"substrate": "Ru2B3", "film": "NbN P-6m2", "fit": 1}, "method": "One abrupt interface between two stoichiometric slabs in vacuum, at 0 K, with the film strained to the substrate. Indices are on the axes of each space group's standard setting. Each crystal was relaxed beforehand in r²SCAN+rVV10 in VASP. The learned potential PET-MAD ranked its faces and endings, and with D3 chose the arrangement, and but for magnetic metals and some other magnets set the film's thinning and inner displacements and each slab's far face, which DFT holds as they are. r²SCAN+rVV10 in our DFT code (PAW, 480 eV, dipole correction) relaxed up to 6 Å on each side of the interface, and the same atoms of each slab alone, for up to three pairs of endings. The values are those of the pair with the highest work of separation less the cost of its two cuts, which is the potential's less what the bare slabs gain in DFT.", "check_against_measurements": {"summary": "The works were compared with published values for 30 pairs. The 6 pairs of solid elements, whose values rest on estimated surface energies, were 0.27 J/m² off (root mean square), but the 24 of a metal on a carbide, nitride or boride, mostly measured as liquid drops and then raised by 28% (the median by which the solid metals' calculated surface energies exceed their liquids' measured surface tensions), were 1.3 J/m² too high on average, and their differences hardly beat predicting none (1.15 against 1.26 J/m²). The work functions of 41 faces, nearly all of elements, were 0.31 eV off, and 0.11 eV too low on average. Works between other compounds, and the distance, are unchecked. About a fifth of the library was added after this comparison: most of its magnets, ordered alloys and semimetals, every crystal of over 24 atoms, and those with Pr, Nd or a noble gas.", "properties": {"work of separation": {"bar": "missed, with an error in a change of 1.18 J/m², against a bar of 0.45 and 1.44 for predicting no change", "least_change_taken_as_resolved": "1.45 J/m²"}, "contact potential": {"bar": "missed, with an error in a change of 0.41 eV, against a bar of 0.30 and 0.82 for predicting no change", "least_change_taken_as_resolved": "0.45 eV"}}}, "warnings": ["Nothing tests how far the two crystals would react in time, or whether this interface could be grown. Other faces, endings or oxygen contents can give very different values."], "substrate": {"formula": "Ru2B3", "space_group": "P6_3/mmc", "lattice_lengths_A": [2.907, 2.907, 12.76], "face": "(10-12)", "cells_in_the_ending": 1, "outer_planes_before_relaxing": "RuB, RuB at 0.6 Å, RuB₂ at 1.2 Å, RuB₂ at 1.9 Å (the cut goes through a plane of RuB₂, and leaves it partly filled, with RuB)", "on_the_relaxed_bare_face": "each element's outermost atom lies at a depth of 0.0 Å for B and 0.2 Å for Ru", "bare_work_function_eV": 5.24}, "film": {"formula": "NbN", "space_group": "P-6m2", "lattice_lengths_A": [2.948, 2.948, 2.873], "face": "(10-10)", "cells_in_the_ending": 1, "outer_planes_before_relaxing": "N, Nb at 0.9 Å, N at 2.6 Å", "on_the_relaxed_bare_face": "each element's outermost atom lies at a depth of 0.0 Å for N and 0.6 Å for Nb", "note": "The lattice lengths are the unstrained crystal's, and the bare levels the strained film's.", "bare_work_function_eV": 5.46}, "fit": "5 cells of NbN(10-10) on 1 of Ru₂B₃(10-12), with [1-210] along [1-210], in 39.9 Å² and 100 atoms; the film is strained by −1.4% and −4.5% in the plane and +1.6% along its normal", "values": {"work_of_separation_J_per_m2": 2.81, "shortest_distance_across_A": 1.45, "contact_potential_eV": 0.22}, "standard_errors": {}, "definitions": {"work_of_separation_J_per_m2": "The energy to part the interface into two relaxed slabs, with the film still strained.", "shortest_distance_across_A": "The shortest distance between an atom of the substrate and one of the film.", "contact_potential_eV": "The film's work function less the substrate's, on the bare faces that join."}, "search": ["the learned potential PET-MAD, with D3's dispersion, relaxed 30 placings of 3 pairs of endings, and has a work of separation of 3.17 J/m² for this one", "Ru₂B₃ ends, before relaxing and in one cell of its face, in RuB, RuB at 0.6 Å, RuB₂ at 1.2 Å, RuB₂ at 1.9 Å (the cut goes through a plane of RuB₂, and leaves it partly filled, with RuB)", "NbN ends, before relaxing and in one cell of its face, in N, Nb at 0.9 Å, N at 2.6 Å"], "other_endings": ["in the same DFT with Ru₂B₃ ending in RuB, RuB₂ at 0.7 Å, RuB₂ at 1.4 Å, RuB at 2.0 Å (the cut goes through a plane of Ru₂B, and leaves it partly filled, with RuB), which ranks 0.44 J/m² behind: contact potential +0.44 eV and work of separation 2.37 J/m², with a bare work function of 5.02 eV for Ru₂B₃ and N–B nearest across (its joined cell's furthest atom, of B, moved 1.01 Å; less sure, for the start of a reaction or of mixing)", "in the same DFT with Ru₂B₃ ending in RuB₂, RuB₂ at 0.9 Å, RuB at 1.4 Å, RuB at 2.0 Å (the cut goes through a plane of RuB₃, and leaves it partly filled, with RuB₂), which ranks 0.51 J/m² behind: contact potential +0.37 eV and work of separation 2.36 J/m², with a bare work function of 5.09 eV for Ru₂B₃ and N–B nearest across (its joined cell's furthest atom, of B, moved 0.39 Å)"], "bonding": "shortest distance across 1.45 Å (N–B, the film's atom first); contacts within 1.17 times their covalent radii and 0.7 Å of both atoms' shortest: N–B 7.5 per nm² at 1.45–1.56 Å, N–Ru 10.0 per nm² at 2.29–2.30 Å, Nb–Ru 7.5 per nm² at 2.61–3.19 Å", "structure": {"cell_A": [[2.907, 0.0, 0.0], [0.0, 13.718, 0.0], [0.0, 0.0, 38.4]], "symbols": "B Ru B B Ru B B Ru Ru B B Ru B B Ru B B Ru Ru B B Ru B B Ru B B Ru Ru B B Ru B B Ru B B Ru Ru B B Ru B B Ru B B Ru Ru B Nb N Nb N Nb N Nb N Nb N Nb N Nb N Nb N Nb N Nb N Nb N Nb N Nb N Nb N Nb N Nb N Nb N Nb N Nb N Nb N Nb N Nb N Nb N Nb N Nb N", "substrate_atoms": 50, "positions_from_the_learned_potential_A": [[1.45, 3.06, 7.41], [0.0, 4.54, 7.66], [0.0, 9.3, 7.84], [1.45, 10.1, 7.98], [1.45, 0.98, 8.19], [0.0, 2.5, 8.2], [0.01, 6.49, 8.48], [1.46, 8.04, 8.84], [1.46, 11.95, 9.1], [0.0, 13.52, 9.21], [0.0, 3.85, 9.6], [1.46, 5.47, 9.88], [1.45, 9.97, 9.87], [0.0, 11.01, 10.37], [2.91, 1.82, 10.4], [1.45, 3.43, 10.65], [1.46, 7.38, 10.89], [0.0, 8.98, 11.18], [2.91, 12.92, 11.42], [1.45, 0.81, 11.67], [1.45, 4.76, 11.93], [0.0, 6.37, 12.2], [0.0, 10.9, 12.21], [1.45, 11.93, 12.7], [1.45, 2.73, 12.72], [0.0, 4.34, 12.99], [2.91, 8.29, 13.24], [1.45, 9.9, 13.5], [1.45, 0.11, 13.73], [2.91, 1.74, 14.01], [2.91, 5.7, 14.31], [1.45, 7.28, 14.53], [1.45, 11.8, 14.55], [0.0, 12.82, 15.02], [0.0, 3.67, 15.05], [1.45, 5.32, 15.41], [1.45, 9.18, 15.6], [0.0, 10.82, 15.82], [0.0, 1.0, 16.02], [1.46, 2.66, 16.33], [1.45, 6.66, 16.87], [2.91, 8.23, 16.85], [0.0, 12.67, 16.86], [1.46, 13.67, 17.36], [1.46, 4.61, 17.39], [0.0, 6.29, 18.13], [2.9, 9.53, 18.38], [1.46, 11.68, 18.07], [1.46, 1.81, 18.23], [0.0, 3.56, 18.57], [1.46, 5.23, 30.99], [0.0, 6.6, 30.09], [0.0, 5.23, 28.4], [1.46, 6.6, 27.52], [1.46, 5.23, 25.8], [0.01, 6.6, 24.92], [0.0, 5.25, 23.2], [1.46, 6.61, 22.27], [1.46, 5.24, 20.57], [0.0, 6.58, 19.65], [1.46, 7.98, 30.99], [0.0, 9.34, 30.09], [0.0, 7.97, 28.4], [1.46, 9.34, 27.52], [1.46, 7.97, 25.8], [0.01, 9.34, 24.92], [0.0, 7.97, 23.17], [1.46, 9.32, 22.3], [1.46, 7.95, 20.54], [0.0, 9.35, 19.82], [1.46, 10.72, 30.99], [0.0, 12.09, 30.09], [0.0, 10.72, 28.4], [1.46, 12.09, 27.52], [1.46, 10.72, 25.8], [0.01, 12.09, 24.92], [0.0, 10.71, 23.19], [1.46, 12.08, 22.31], [1.46, 10.73, 20.63], [0.0, 12.06, 19.75], [1.46, 13.46, 30.99], [0.0, 1.11, 30.09], [0.0, 13.46, 28.4], [1.46, 1.11, 27.52], [1.46, 13.46, 25.8], [0.01, 1.11, 24.92], [0.0, 13.45, 23.18], [1.46, 1.09, 22.37], [1.46, 13.47, 20.51], [0.0, 1.18, 19.79], [1.46, 2.49, 30.99], [0.0, 3.86, 30.09], [0.0, 2.49, 28.4], [1.46, 3.86, 27.52], [1.46, 2.48, 25.8], [0.01, 3.86, 24.92], [0.0, 2.48, 23.24], [1.46, 3.89, 22.38], [1.46, 2.47, 20.77], [0.0, 3.83, 20.01]], "relaxed_positions_A": [[1.45, 3.06, 7.41], [0.0, 4.54, 7.66], [0.0, 9.3, 7.84], [1.45, 10.1, 7.98], [1.45, 0.98, 8.19], [0.0, 2.5, 8.2], [0.01, 6.49, 8.48], [1.46, 8.04, 8.84], [1.46, 11.95, 9.1], [0.0, 13.52, 9.21], [0.0, 3.85, 9.6], [1.46, 5.47, 9.88], [1.45, 9.97, 9.87], [0.0, 11.01, 10.37], [2.91, 1.82, 10.4], [1.45, 3.43, 10.65], [1.46, 7.38, 10.89], [0.0, 8.98, 11.18], [2.91, 12.92, 11.42], [1.45, 0.81, 11.67], [1.45, 4.76, 11.93], [0.0, 6.37, 12.2], [0.0, 10.9, 12.21], [1.45, 11.93, 12.7], [1.45, 2.73, 12.72], [0.0, 4.34, 12.99], [2.91, 8.29, 13.24], [1.45, 9.9, 13.5], [1.45, 0.11, 13.73], [2.91, 1.73, 14.02], [2.91, 5.69, 14.3], [1.45, 7.27, 14.51], [1.45, 11.8, 14.53], [0.0, 12.82, 15.01], [0.0, 3.66, 15.05], [1.45, 5.33, 15.4], [1.45, 9.16, 15.58], [0.0, 10.8, 15.79], [0.0, 0.98, 16.03], [1.45, 2.64, 16.31], [1.45, 6.62, 16.88], [2.91, 8.21, 16.84], [0.0, 12.66, 16.85], [1.45, 13.62, 17.35], [1.45, 4.57, 17.4], [-0.0, 6.26, 18.08], [2.9, 9.6, 18.37], [1.46, 11.6, 18.05], [1.45, 1.79, 18.19], [0.0, 3.53, 18.6], [1.45, 5.18, 30.95], [-0.0, 6.54, 30.06], [-0.0, 5.17, 28.36], [1.45, 6.54, 27.49], [1.45, 5.17, 25.76], [0.0, 6.54, 24.89], [0.0, 5.19, 23.16], [1.45, 6.55, 22.22], [1.45, 5.17, 20.52], [0.0, 6.52, 19.62], [1.45, 7.92, 30.95], [-0.0, 9.29, 30.06], [-0.0, 7.92, 28.36], [1.45, 9.29, 27.49], [1.45, 7.92, 25.76], [0.0, 9.29, 24.89], [0.0, 7.91, 23.13], [1.45, 9.27, 22.26], [1.45, 7.9, 20.48], [-0.0, 9.3, 19.8], [1.45, 10.66, 30.95], [-0.0, 12.03, 30.06], [-0.0, 10.66, 28.36], [1.45, 12.03, 27.49], [1.45, 10.66, 25.76], [0.0, 12.03, 24.89], [0.0, 10.65, 23.16], [1.45, 12.03, 22.28], [1.45, 10.67, 20.6], [-0.0, 12.01, 19.79], [1.45, 13.41, 30.95], [-0.0, 1.06, 30.06], [-0.0, 13.4, 28.36], [1.45, 1.06, 27.49], [1.45, 13.4, 25.76], [0.0, 1.06, 24.89], [0.0, 13.39, 23.15], [1.45, 1.04, 22.33], [1.45, 13.41, 20.48], [0.0, 1.11, 19.83], [1.45, 2.43, 30.95], [-0.0, 3.8, 30.06], [-0.0, 2.43, 28.36], [1.45, 3.8, 27.49], [1.45, 2.43, 25.76], [0.0, 3.8, 24.89], [0.0, 2.43, 23.22], [1.45, 3.83, 22.35], [1.45, 2.41, 20.73], [0.0, 3.77, 20.03]], "largest_force_eV_per_A": 0.074}, "run_times": ["structure search with the learned potential PET-MAD and D3 (100 atoms): 150 s on 16 vCPUs (AMD EPYC).", "r²SCAN+rVV10 relaxation of a slab in our DFT code, 7 runs (50 to 100 atoms): 48 to 697 s each on 16 vCPUs (Intel Xeon).", "r²SCAN+rVV10 single point of a slab in our DFT code, 7 runs (50 to 100 atoms): 24 to 177 s each on 16 vCPUs (AMD EPYC, Intel Xeon)."]}